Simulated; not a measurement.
{"what": "The passage of one Ru atom through monolayer 1H-MoS₂ with one S vacancy in the upper face, at 6% biaxial tension.", "series": ["Metals through monolayer 1H-MoS₂ with one S vacancy in the upper face, at 6% biaxial tension (the metal changes)", "Ru through monolayer 1H-MoS₂ with one S vacancy in the upper face, under biaxial tension (the strain changes)"], "method": "Plane-wave PAW DFT in our DFT code, with a smooth cutoff about 450 eV, Gaussian smearing of 0.01 eV, a dipole correction and a search for lower electronic states at each minimum and top. Structures, and every value that names no other method, are from r²SCAN+rVV10 on Γ alone, at its own lattice constant. The values of HSE06+rVV10, rev-vdW-DF2, RPBE are single points at those structures, and not their own minima or saddles. HSE06's rVV10 has our DFT code's own fitted damping. RPBE has no dispersion. Each value under energies includes the change that r²SCAN+rVV10 gave on a Γ-centred 3×3 k-mesh. The periodic cell is neutral, with one guest, and the sheet free-standing, with no substrate, metal film or field. Energies are static, with no zero-point or thermal terms, and with collinear spin and no spin–orbit coupling.", "search": "The learned potential PET-MAD-S 1.6 proposed the structures: it dropped the atom on up to ten spots of each face (or of one, where they're alike) and put it at 16 random places in the sheet, all within 2.5 Å of the defect's middle, and relaxed 14 ways through, of which 3 had their minima relaxed in DFT. The minima and tops given here were then relaxed in r²SCAN+rVV10, with every atom free and the cell fixed, the tops by a climbing elastic band. The atom was also dropped into the widest channel, and straight over the potential's best landing, in r²SCAN+rVV10 itself. The path is the lowest over all those hops, which may be joined through copies by symmetry. Hops that looked far lower than the highest weren't climbed. No path was tried on which the atom stays behind in place of one of the sheet's, so a lower route may exist.", "lab_check": "The barriers are unchecked, as we found no measured one for a metal's passage through a known opening. Against related measurements, mostly on supported sheets or bulk crystals, r²SCAN+rVV10 missed two of our marks. Taking a top under the free atom's energy plus 0.3 eV as passable, it gave 4 of 5 reported outcomes (3 of them inferred with DFT's help), but not the only one that was blocked, Au at bilayer silica. For K on graphene it gave a binding 46% (0.46 eV) stronger, and a height just over 7% lower, than those on graphite, against marks of 25% and 7%. It met our marks on 6 bond lengths in graphene's holes (1.2% off on average; 4 are EXAFS fits of N-doped carbon powders) and on adatoms' sites and magnetism (5 of 6 right, but not Co's site).", "known_errors": "The search can miss a lower path or minimum. A second one, with other random starts and twice the effort, moved 5 of 58 random cases' barriers by over 0.1 eV: one down by 0.4 eV (53%), and four up by 8 to 14%. Another learned potential led DFT to a barrier over 0.1 eV lower in 2 of 27 (by 4 to 5%), and to such a deeper minimum in 1 of 28 (by 7% of its binding). Cells about twice as large moved 10 barriers by 0.05 eV on average (1.5% of their mean, but 45% of the smallest), and their binding energies by up to 7%, though the cases that depend most on the k-mesh weren't among them. In 4 cases VASP, on the same structures, differed by up to 0.02 eV in the barrier (at most 8%) and up to 0.13 eV in the binding energy (29% of that one).", "definitions": "A minimum counts if the guest has pulled none of the sheet's atoms from its place and lies within 3.3 Å of the defect's axis, or else only where no other was found. A landing is the lowest such one that an atom dropped from that side relaxed into, which can lie within the sheet, or at which the proposed paths stopped at over 2.1 Å from the middle on that side, if the way from there has the same top. A barrier is the path's top over that landing, so it leaves out the energy to get away again afterwards. The binding energy is the free atom's and the empty sheet's, less that of the deepest minimum that counts, which needn't lie on the path. A height is over the sheet's middle plane, as that lies about the atom. The solid metal is hcp Ru.", "empty_sheet": {"cell": "Mo27S53", "unstrained_lattice_constant_A": 3.172, "faces_are_alike": false, "widest_straight_channel_radius_to_the_nuclei_A": 1.95, "cell_moment_muB": {"r²SCAN+rVV10": 2.0, "HSE06+rVV10": 2.0, "rev-vdW-DF2": 2.0, "RPBE": 2.0}, "highest_filled_and_lowest_empty_level_from_the_upper_vacuum_eV": {"r²SCAN+rVV10": [-5.76, -5.29], "HSE06+rVV10": [-6.08, -5.24]}, "about": "This is the lowest form that was found from starts near the plain cut. One whose atoms have hopped to other sites could be lower.", "largest_move_as_the_opening_relaxed_A": 0.72}, "free_atom_moment_muB": {"r²SCAN+rVV10": 4.0, "HSE06+rVV10": 4.0, "rev-vdW-DF2": 4.0, "RPBE": 4.0}, "outcome": "In r²SCAN+rVV10 the cell's moment is 0 μB at the upper landing and 2 at the top, so the barrier assumes that the spin changes freely on the way. In r²SCAN+rVV10 the opening holds the atom 2.0 eV more tightly than the perfect sheet does, so getting away costs more than passing.", "energies": {"barrier_from_above_eV": {"r²SCAN+rVV10": 1.08, "HSE06+rVV10": 0.33, "rev-vdW-DF2": 1.33, "RPBE": 1.5}, "barrier_from_below_eV": {"r²SCAN+rVV10": 1.08, "HSE06+rVV10": 0.33, "rev-vdW-DF2": 1.33, "RPBE": 1.5}, "binding_energy_eV": {"r²SCAN+rVV10": 5.28, "HSE06+rVV10": 4.82, "rev-vdW-DF2": 6.09, "RPBE": 4.78}, "top_over_the_free_atom_eV": {"r²SCAN+rVV10": -4.2, "HSE06+rVV10": -4.49, "rev-vdW-DF2": -4.75, "RPBE": -3.28}, "deepest_minimum_over_the_solid_metal_eV": {"r²SCAN+rVV10": 1.39}, "top_over_the_solid_metal_eV": {"r²SCAN+rVV10": 2.47}, "deepest_minimum_over_an_adatom_on_the_perfect_sheet_eV": {"r²SCAN+rVV10": -2.03, "HSE06+rVV10": -1.8, "rev-vdW-DF2": -2.56, "RPBE": -2.19}, "top_over_an_adatom_on_the_perfect_sheet_eV": {"r²SCAN+rVV10": -0.94, "HSE06+rVV10": -1.47, "rev-vdW-DF2": -1.23, "RPBE": -0.69}}, "agreement": {"barrier_from_above": "The 4 functionals span 1.17 eV (108% of r²SCAN+rVV10's value), and agree on the sign.", "binding_energy": "The 4 functionals span 1.31 eV (25% of r²SCAN+rVV10's value), and agree on the sign.", "top_over_the_free_atom": "The 4 functionals span 1.47 eV (35% of r²SCAN+rVV10's value), and agree on the sign."}, "rates": {"about": "log₁₀ of the passages a second of an atom at the upper landing, by Arrhenius's law with an assumed, and not calculated, attempt frequency of 10¹³ per second. It leaves out getting away on the far side, and the atom's leaving by easier ways.", "at_100_C": {"r²SCAN+rVV10": -1.6, "HSE06+rVV10": 8.5, "rev-vdW-DF2": -5.0, "RPBE": -7.3, "spread_in_decades": 15.8}, "at_400_C": {"r²SCAN+rVV10": 4.9, "HSE06+rVV10": 10.5, "rev-vdW-DF2": 3.0, "RPBE": 1.8, "spread_in_decades": 8.8}}, "landing_from_above": {"height_A": 0.98, "nearest_neighbours_A": {"S": [2.28, 2.47, 2.47], "Mo": [2.44, 2.44, 2.99]}, "guest_hirshfeld_moment_muB": 0.09, "guest_bader_charge_e": 0.11, "largest_move_of_a_sheet_atom_A": 0.21, "cell_moment_muB": {"r²SCAN+rVV10": 0.0, "HSE06+rVV10": 0.0, "rev-vdW-DF2": 0.0, "RPBE": 0.0}, "highest_filled_and_lowest_empty_level_from_the_upper_vacuum_eV": {"r²SCAN+rVV10": [-5.65, -5.25], "HSE06+rVV10": [-6.01, -5.17]}}, "landing_from_below": {"height_A": -1.09, "nearest_neighbours_A": {"S": [2.28, 2.47, 2.47], "Mo": [2.43, 2.44, 2.99]}, "guest_hirshfeld_moment_muB": 0.09, "guest_bader_charge_e": 0.11, "largest_move_of_a_sheet_atom_A": 1.76, "cell_moment_muB": {"r²SCAN+rVV10": 0.0, "HSE06+rVV10": 0.0, "rev-vdW-DF2": 0.0, "RPBE": 0.0}, "highest_filled_and_lowest_empty_level_from_the_upper_vacuum_eV": {"r²SCAN+rVV10": [-5.7, -5.3], "HSE06+rVV10": [-6.06, -5.22]}}, "top_of_the_path": {"height_A": -0.11, "nearest_neighbours_A": {"S": [2.18, 2.36, 2.37], "Mo": [2.48, 2.59, 2.72]}, "guest_hirshfeld_moment_muB": 0.06, "guest_bader_charge_e": 0.28, "sheet_bonds_opened": ["Mo–S from 2.34 to 3.62 Å"], "sheet_bonds_made": ["Mo–S from 3.96 to 2.64 Å", "Mo–S from 3.90 to 2.60 Å"], "largest_move_of_a_sheet_atom_A": 1.22, "cell_moment_muB": {"r²SCAN+rVV10": 2.0, "HSE06+rVV10": 2.0, "rev-vdW-DF2": 2.0, "RPBE": 2.0}, "highest_filled_and_lowest_empty_level_from_the_upper_vacuum_eV": {"r²SCAN+rVV10": [-5.82, -5.51], "HSE06+rVV10": [-6.15, -5.34]}, "energy_of_bending_the_sheet_alone_eV": 1.99}, "path": {"about": "From above to below, in r²SCAN+rVV10, without the finer mesh. Energies count from the landing from above, and the images' include the smearing's entropy.", "steps": [{"minimum_eV": 0.0, "height_A": 0.98, "nearest_neighbours_A": {"S": [2.28, 2.47, 2.47], "Mo": [2.44, 2.44, 2.99]}}, {"hop": "climbed", "top_eV": 0.89, "images_height_A": [0.98, 0.99, 0.95, 0.57, 0.23], "images_eV": [0.0, 0.24, 0.89, 0.78, 0.61], "images_cell_moment_muB": [0.0, 0.0, 0.0, 0.0, 0.0]}, {"minimum_eV": 0.61, "height_A": 0.23, "nearest_neighbours_A": {"S": [2.33, 2.44, 2.44, 2.51], "Mo": [2.56, 2.59, 2.6]}}, {"hop": "climbed", "top_eV": 1.06, "images_height_A": [0.23, 0.3, 0.25, -0.11, -0.49, -0.27], "images_eV": [0.61, 0.95, 1.02, 1.09, 0.92, 0.61], "images_cell_moment_muB": [0.0, 0.0, 0.0, 0.0, 0.0, 0.0]}, {"minimum_eV": 0.61, "height_A": -0.27, "nearest_neighbours_A": {"S": [2.33, 2.44, 2.44, 2.51], "Mo": [2.56, 2.59, 2.6]}}, {"hop": "climbed", "top_eV": 0.89, "images_height_A": [-0.27, -0.64, -1.08, -1.13, -1.1], "images_eV": [0.61, 0.78, 0.89, 0.3, 0.0], "images_cell_moment_muB": [0.0, 0.0, 0.0, 0.0, 0.0]}, {"minimum_eV": 0.0, "height_A": -1.09, "nearest_neighbours_A": {"S": [2.28, 2.47, 2.47], "Mo": [2.43, 2.44, 2.99]}}], "crosses_this_far_from_the_axis_A": 1.9, "higher_paths_tops_eV": [1.08, 1.1]}, "structures": {"about": "Cartesian positions in Å, from r²SCAN+rVV10, of the guest and of 24 of the sheet's atoms about its way.", "cell": [[15.132, 8.737, 0.0], [-15.132, 8.737, 0.0], [0.0, 0.0, 17.0]], "empty": ["Mo 3.39 -1.95 -0.01", "Mo 1.92 1.11 -0.10", "S 3.41 0.02 1.49", "S 3.48 -0.01 -1.54", "Mo -1.92 1.11 -0.10", "S 0.00 0.00 -0.84", "Mo -3.39 3.94 0.00", "S -1.72 2.94 1.49", "S -1.73 3.02 -1.54", "Mo 0.00 3.91 -0.01", "S 1.72 2.94 1.49", "S 1.73 3.02 -1.54", "S 0.00 5.83 1.49", "S 0.00 5.84 -1.50", "Mo 3.39 3.94 0.00", "Mo -3.39 -1.95 -0.01", "S -1.69 -2.96 1.49", "S -1.75 -3.01 -1.54", "Mo 0.00 -2.22 -0.10", "S 1.69 -2.96 1.49", "S 1.75 -3.01 -1.54", "Mo -5.11 0.97 -0.01", "S -3.41 0.02 1.48", "S -3.48 -0.01 -1.54"], "landing_from_above": ["Ru 0.00 1.14 1.05", "Mo 3.41 -1.95 -0.03", "Mo 2.11 1.05 -0.16", "S 3.53 0.00 1.45", "S 3.60 -0.08 -1.65", "Mo -2.11 1.05 -0.16", "S 0.00 0.07 -0.96", "Mo -3.39 3.91 0.01", "S -1.68 2.89 1.53", "S -1.76 3.03 -1.53", "Mo 0.00 3.95 0.02", "S 1.68 2.89 1.53", "S 1.76 3.03 -1.53", "S 0.00 5.86 1.52", "S 0.00 5.87 -1.48", "Mo 3.39 3.91 0.01", "Mo -3.41 -1.95 -0.03", "S -1.71 -2.90 1.52", "S -1.68 -2.93 -1.49", "Mo 0.00 -2.06 0.04", "S 1.71 -2.90 1.52", "S 1.68 -2.93 -1.49", "Mo -5.18 0.93 -0.06", "S -3.53 0.00 1.45", "S -3.60 -0.08 -1.65"], "landing_from_below": ["Ru 0.00 1.15 -1.09", "Mo 3.41 -1.95 -0.01", "Mo 2.11 1.05 0.12", "S 3.60 -0.08 1.61", "S 3.53 -0.01 -1.49", "Mo -2.11 1.05 0.12", "S 0.00 0.07 0.92", "Mo -3.39 3.91 -0.05", "S -1.76 3.03 1.49", "S -1.68 2.89 -1.57", "Mo 0.00 3.95 -0.06", "S 1.76 3.03 1.49", "S 1.68 2.89 -1.57", "S 0.00 5.86 1.45", "S 0.00 5.86 -1.56", "Mo 3.39 3.91 -0.05", "Mo -3.41 -1.95 -0.01", "S -1.68 -2.93 1.45", "S -1.71 -2.90 -1.56", "Mo 0.00 -2.06 -0.08", "S 1.68 -2.93 1.45", "S 1.71 -2.90 -1.56", "Mo -5.18 0.93 0.02", "S -3.60 -0.08 1.61", "S -3.53 -0.01 -1.49"], "top_of_the_path": ["Ru -0.50 1.82 -0.15", "Mo 3.45 -2.01 0.00", "Mo 2.06 0.94 0.04", "S 3.54 -0.09 1.57", "S 3.49 -0.06 -1.54", "Mo -2.98 1.71 -0.07", "S 0.05 -0.25 0.23", "Mo -3.31 4.28 -0.03", "S -1.57 3.21 1.44", "S -1.61 3.35 -1.58", "Mo 0.07 4.35 -0.03", "S 1.70 3.01 1.45", "S 1.62 2.94 -1.45", "S 0.05 6.13 1.54", "S 0.06 6.14 -1.58", "Mo 3.38 3.91 -0.02", "Mo -3.48 -2.08 -0.04", "S -1.79 -3.03 1.49", "S -1.77 -3.02 -1.53", "Mo 0.09 -2.47 -0.01", "S 1.83 -3.08 1.54", "S 1.82 -3.06 -1.55", "Mo -5.36 0.69 -0.05", "S -3.57 -0.09 1.44", "S -3.59 -0.12 -1.56"]}, "run_times": ["relaxation with r²SCAN+rVV10 in our DFT code (3 atoms): 6 s on 8 vCPUs (AMD EPYC).", "starting structures, relaxed by the learned potential PET-MAD-S 1.6 (80 atoms): 43 s on 4 vCPUs (AMD EPYC).", "r²SCAN+rVV10 relaxations in our DFT code, with searches for lower electronic states, 33 runs (80 to 81 atoms): 249 to 3,553 s each on 16 vCPUs (AMD EPYC, Intel Xeon, Intel Xeon 6975P-C).", "a search for resting places and paths, by the learned potential PET-MAD-S 1.6 (81 atoms): 1,771 s on 8 vCPUs (AMD EPYC).", "r²SCAN+rVV10 climbing elastic band in our DFT code, with a search for lower electronic states at its top, 8 runs (81 atoms): 1,205 to 10,495 s each on 16 vCPUs (AMD EPYC, Intel Xeon).", "single points in our DFT code, with searches for lower electronic states, by r²SCAN+rVV10, rev-vdW-DF2, RPBE, 5 runs (1 to 81 atoms): 30 to 1,144 s each on 16 vCPUs (AMD EPYC).", "HSE06+rVV10 single point in our DFT code, started from r²SCAN+rVV10's, with searches for lower electronic states, 5 runs (1 to 81 atoms): 26 to 94 s each on one H200.", "single points in our DFT code, with searches for lower electronic states, by r²SCAN+rVV10 (80 atoms): 453 s on 16 vCPUs (AMD EPYC).", "r²SCAN+rVV10 relaxation of the solid metal in our DFT code (2 atoms): 10 s on 8 vCPUs (AMD EPYC)."]}